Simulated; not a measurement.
{"formula": "Na2Cu(OH)4", "space_group": "Pna2_1", "property": "lattice thermal conductivity", "of": {"temperature_K": 300}, "method": {"name": "the phonons' Boltzmann equation with three-phonon, four-phonon and isotope scattering but none by spins, and wave-like tunnelling between branches, on forces from r²SCAN", "program": "The DFT code, phono3py 4.13 and FourPhonon 1.3, with our own scripts for the force constants", "known_error": "In our tests near 300 K, some in PBEsol, crystals that were too anharmonic for this method or had imaginary modes came out at 0.3 to 4 times the measured value."}, "notes": ["The forces are those of the ferromagnetic state that was calculated, at 0 K. Heat that the spins carry is left out, and so is their scattering of phonons. That scattering would lower the lattice's part, above all where the spins are disordered. In our test at 300 K, MnF₂, MnO and MnTe, and NiO and Fe₂O₃ with a U, came out at 0.7 to 1.4 times their measured conductivities, but Cr₂O₃ at 3.4 times.", "An element's sites are numbered in the order in which the structure lists them.", "Wavevectors q are in the reciprocal axes of the conventional cell.", "The remaining notes are on the crystal's structure and ground state.", "r²SCAN can choose the wrong magnetic order, or give one to a crystal that really has none."], "caution": "Some of these results are doubtful; see the notes after them.", "structure": {"cell": {"a": 6.677, "b": 6.647, "c": 8.937}, "sites": [["Na", "4a", -0.0021, 0.2103, 0], ["Na", "4a", 0.2432, 0.4944, 0.2499], ["Cu", "4a", 0.2329, 0.493, 0.7499], ["O", "4a", 0.0331, 0.2814, 0.7542], ["O", "4a", 0.0536, 0.1919, 0.2489], ["O", "4a", 0.2076, 0.5146, 0.9713], ["O", "4a", 0.2381, 0.4822, 0.5281], ["H", "4a", 0.0013, 0.2413, 0.6534], ["H", "4a", 0.0127, 0.2072, 0.3516], ["H", "4a", 0.0979, 0.4563, 0.5061], ["H", "4a", 0.2686, 0.1565, 0.4895]], "relaxed_in": "r²SCAN", "starting_structure": "a measured one from the Crystallography Open Database"}, "values": {"conductivity_W_per_m_K": null}, "ground_state": {"method": "r²SCAN", "program": "dft", "energy_above_hull_meV_per_atom": 0, "magnetic_order": "ferromagnetic", "kind_of_order_is_decided_in_this_method": false}, "notes_on_the_results": {"notes": ["The conductivity isn't settled, since the calculation gives its phonons a mean width of 13.9% of their frequencies, which is too wide for the method, whose limit is 8%. That width may be the method's error, since the crystal has stiff bonds, with phonons up to 3782 cm⁻¹, and where such bonds swing, as in a molecular ion, this method can overstate four-phonon scattering. Without four-phonon scattering, whose calculated rates are unsure once they are so high, the mean width would be 3.5%. The fitted force constants give no imaginary phonon.", "The solution itself came to 2.20 W/(m K), as a mean over directions. That and the figures below may be far off, and count as no values. In our tests, crystals that were too anharmonic mostly came out at 0.4 to 0.9 times their measured conductivities, but CuI at 4 times. The force constants were fitted to the forces in 70 randomly displaced supercells, with Born charges found by perturbation theory with PBEsol+U, on the crystal as relaxed in that, with a U of 7 eV on Cu.", "By direction, the solution came to 1.88 W/(m K) along a, 1.75 along b and 2.96 along c.", "The heat capacity is 2.97 MJ/(m³ K). In displacements as large as classical thermal motion's, the cubic forces are 24% of the harmonic ones. The strongest bonds set that figure, which says little of a loosely held atom. Over all the modes, most of which carry little heat, the phonons' widths are on average 13.9% of their frequencies, and would be 3.5% without four-phonon scattering. Four-phonon collisions make 25% of the scattering of those that carry the heat.", "Half of the heat is carried by phonons below 55 cm⁻¹, and nine tenths below 98, in a spectrum that reaches 3782 and whose widest gap runs from 1005 to 3580. Half is carried by free paths of over 13 nm, in modes that hold 0.52% of the heat capacity. Half is carried by phonons that are faster than 2.7 km/s, and half by those that live longer than 4.5 ps. These medians follow whichever modes still carry the heat, so more scattering can raise them.", "By frequency, 29% of the heat is carried below 40 cm⁻¹, and from there, in steps of 20 cm⁻¹, the shares are 34, 19, 8, 2, 1, 1, 1 and 1%, with 5% above 200. By branch, counted from the lowest at each wavevector, the first 6 carry 33, 26, 21, 4, 3 and 1%, and the other 126 together 11%.", "These are the 8 modes with the largest shares of the heat on this mesh of 125 wavevectors, each with its number of equivalent wavevectors, its frequency, speed and lifetime, and their joint share: branch 2 at q = (0, 0, 1/5), ×2, 23 cm⁻¹, 3.0 km/s, 40 ps, 6.2%; branch 1 at q = (0, 0, 1/5), ×2, 21 cm⁻¹, 2.9 km/s, 41 ps, 5.9%; branch 1 at q = (1/5, 0, 0), ×2, 28 cm⁻¹, 2.8 km/s, 21 ps, 4.4%; branch 3 at q = (0, 1/5, 1/5), ×4, 60 cm⁻¹, 4.4 km/s, 4.8 ps, 3.9%; branch 1 at q = (1/5, 1/5, 1/5), ×8, 42 cm⁻¹, 2.6 km/s, 7.4 ps, 3.7%; branch 3 at q = (1/5, 0, 1/5), ×4, 60 cm⁻¹, 4.5 km/s, 4.3 ps, 3.6%; branch 2 at q = (0, 1/5, 0), ×2, 30 cm⁻¹, 2.9 km/s, 13 ps, 3.0%; branch 2 at q = (1/5, 1/5, 0), ×4, 40 cm⁻¹, 2.7 km/s, 8.5 ps, 2.7%. The modes nearest Γ also stand for the longer waves that the mesh misses, so their shares, and those of the lowest frequencies, depend on the mesh. The four-phonon rates are sampled at random, so the lifetime and share of a mode that is scattered mostly that way can be far off.", "It would be 26% higher without four-phonon scattering, the same with one isotope of each element, and the same by relaxation times. Tunnelling between modes gives 41% of it, or 0.91 W/(m K), which is left out of the shares of the heat above. Our own correction for the longest sound waves, which phono3py's mesh samples poorly, gives 11% of the conductivity. In grains of 100 nm, whose walls scatter every phonon, it is 1.94 W/(m K), or 88% as much. That includes 0.91 W/(m K) of tunnelling, which was calculated again with the walls' scattering added to the modes' widths. Of the heat in those grains, tunnelling aside, half is carried below 59 cm⁻¹ and nine tenths below 121, and the lowest three branches carry 76%. With tunnelling, the conductivity within such a grain is 1.69 W/(m K) along a, 1.60 along b and 2.54 along c. Tunnelling isn't calculated again for the mean values without four-phonon scattering and with one isotope of each element, but is held at 0.91 W/(m K).", "By the fitted force constants, the lowest optical mode at Γ is 77 cm⁻¹, with 44% of its kinetic energy on Cu, 27% on O (10% on O1) and 26% on Na (25% on Na2); and the lowest mode of the waves that double the cell, at q = (0, 0, 1/2), is 53 cm⁻¹, moving the atoms mostly along a, with 35% of its kinetic energy on Cu, 35% on O and 27% on Na (15% on Na2 and 13% on Na1). A mode can be low because its atoms are heavy, so these shares needn't show which atom is held most loosely.", "At 300 K its phonons are strongly damped. Heat then also shifts their frequencies, which is left out, and can change the value by a third or more. The widths and the four-phonon share may be too high, and the conductivity too low, since the crystal has stiff bonds, with phonons up to 3782 cm⁻¹, and where such bonds swing, as in a molecular ion, this method can overstate four-phonon scattering. Hydrogen's zero-point motion is large, and its effect on the force constants is left out. In our test, r²SCAN gave LiH 1.5 times its measured conductivity, and NaH 3 times a pressed pellet's.", "A separate calculation of its harmonic spectrum, by frozen waves, found no imaginary mode at its own wavevectors.", "The remaining notes are on the crystal's structure and ground state.", "The magnetic order is undecided, since the lowest states are too close to rank with confidence.", "Without a U, the gap in r²SCAN of a compound with moments on an open d shell can be several times too narrow."]}, "run_times": {"this_property": ["Drawing of randomly displaced supercells: 6 s on 4 vCPUs (AMD EPYC).", "r²SCAN single point, 74 runs (spin-polarised): from 33 s (176 atoms, 4 k-points) to 4.7 min (220 atoms, 12 k-points) on 16 vCPUs, summing to 96 min.", "PBEsol+U single point, 2 runs (44 atoms, 24 k-points, spin-polarised): 42 to 68 s each on 4 vCPUs (Intel Xeon).", "PBEsol+U single point (44 atoms, 96 k-points, spin-polarised): 56 s on 16 vCPUs (Intel Xeon).", "PBEsol+U search for the lowest filling of the orbitals (44 atoms, 8 k-points, spin-polarised, light settings): 5.1 min on 4 vCPUs (Intel Xeon).", "PBEsol+U relaxation (44 atoms, 24 k-points, spin-polarised, 7 steps): 33 s on 16 vCPUs (Intel Xeon).", "PBEsol+U single point with band energies, 2 runs (44 atoms, 96 k-points, spin-polarised): 49 s (bands at 15 k-points) and 1.8 min (bands at 66 k-points) on 16 vCPUs (Intel Xeon).", "PBEsol+U DFPT permittivity and Born charges with their ground state (44 atoms, 36 k-points, further k-points of its own for the field's response, spin-polarised): 1.7 min on 16 vCPUs (Intel Xeon).", "phono3py and FourPhonon, phonon Boltzmann transport with three-phonon scattering and randomly sampled four-phonon processes, after a fit of force constants to given forces (44 atoms, 125 three-phonon q-points): 20 min on 16 vCPUs (Intel Xeon).", "Together these used 33 vCPU-hours."]}}